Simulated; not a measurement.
{"formula": "CrFePd14", "space_group": "P4/mmm", "property": "plasma frequency and Fermi velocity", "method": {"name": "r²SCAN", "program": "The DFT code and BoltzTraP2 26.3.1", "known_error": "In our tests on 28 metals, its plasma frequencies missed the measured ones by 13% in the median and were mostly too high, most of all in the magnets Fe and FeSn, at 1.7 and 2.6 times the measured."}, "notes": ["BoltzTraP2 interpolated the bands from 10200 irreducible k-points. The sums over the Fermi surface are at 300 K, without spin–orbit coupling. The plasma frequency is Drude's, unscreened. All electrons are taken to have one mean free path λ, which isn't calculated. Correlations that make electrons heavier are left out.", "These are the figures of the magnetic order that is given, and can change much with that order.", "The remaining notes are on the crystal's structure and ground state.", "r²SCAN puts the magnetic metals Cr, Fe and Co too low in energy beside many of their compounds, so one that has been made can seem unstable, most of all where that element is among its competing phases.", "r²SCAN can give a metal moments that are too large, or that the real one lacks, and can choose the wrong order."], "structure": {"cell": {"a": 5.521, "c": 7.741}, "sites": [["Cr", "1a", 0, 0, 0], ["Fe", "1c", 0.5, 0.5, 0], ["Pd", "1b", 0, 0, 0.5], ["Pd", "1d", 0.5, 0.5, 0.5], ["Pd", "2e", 0, 0.5, 0.5], ["Pd", "2f", 0, 0.5, 0], ["Pd", "8r", 0.251, 0.251, 0.2429]], "relaxed_in": "r²SCAN", "starting_structure": "a calculated one from the Alexandria database"}, "values": {"plasma_frequency_eV": 4.6, "rms_fermi_velocity_1e5_m_per_s": 3.27, "resistivity_times_mean_free_path_1e-16_ohm_m2": 9.47, "lowest_plasma_frequency_eV": 4.24, "highest_plasma_frequency_eV": 4.77, "resistivity_times_mean_free_path_along_best_axis_1e-16_ohm_m2": 8.92, "resistivity_times_mean_free_path_along_worst_axis_1e-16_ohm_m2": 10.8, "spin_polarisation_of_current_percent": 2}, "ground_state": {"method": "r²SCAN", "program": "dft", "energy_above_hull_meV_per_atom": 12, "magnetic_order": "ferrimagnetic"}, "notes_on_the_results": {"notes": ["The plasma frequency is 4.77 eV in the ab plane and 4.24 along c, with a root mean square of 4.60.", "The resistivity times λ is 8.92 × 10⁻¹⁶ Ω m² in the ab plane and 10.8 along c, with a harmonic mean of 9.47.", "The mean plasma frequency is 3.28 eV for the majority spin and 3.23 eV for the minority spin, which add in squares. In these sums the two spins have 0.25 and 0.87 states per eV and atom, with root-mean-square velocities of 4.93 and 2.60 × 10⁵ m/s. With one relaxation time, the current's spin polarisation is 2%, in favour of the majority spin."]}, "run_times": {"this_property": ["r²SCAN single point with band energies, 79 runs (16 atoms, 864 k-points, spin-polarised): from 41 s to 3.7 min (both of those: bands at 255 k-points) on 16 vCPUs, summing to 2.9 h.", "BoltzTraP2, band interpolation and Boltzmann transport, 5 runs (16 atoms): from 9 s (34 bands, 40 irreducible k-points) to 35 s (35 bands, 1,443 irreducible k-points) on 4 vCPUs (AMD EPYC), summing to 96 s.", "BoltzTraP2, band interpolation and Boltzmann transport, 2 runs (16 atoms, 35 bands): 2.2 min (3,825 irreducible k-points) and 11 min (10,200 irreducible k-points) on 32 vCPUs (AMD EPYC).", "Together these used 53 vCPU-hours."]}}